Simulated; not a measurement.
{"formula": "SiC", "crystal": "4H-SiC", "space_group": "P6_3mc", "property": "how much a point defect lowers the lattice thermal conductivity", "of": {"defect": "Nb on C's site", "site": "2a (0, 0, 0.1874)", "charge": 2, "unpaired_electrons": 1, "guest's_distance_from_that_site_in_r²SCAN_Å": 0.96, "masses_amu": {"Nb": 92.9, "C": 12.0}, "1e20_per_cm3_as_percent_of_the_atoms": 0.1}, "series": ["Defects on C's site in 4H-SiC, at a charge of +2, as scatterers of heat", "Nb on C's site in 4H-SiC, at each charge, as a scatterer of heat", "Nb on C's site in different crystals, at a charge of +2, as a scatterer of heat"], "method": {"programs": "VASP 6.6.1 for the forces, phono3py 4.13 for three-phonon scattering and the Boltzmann equation, FourPhonon 1.3 for four-phonon scattering, and our own scripts for the sum over the three lowest branches, isotope scattering (by Tamura's formula), relaxations, force constants and T-matrix", "steps": ["The defect's spin and starting structure were taken from a separate search of ours in VASP, among several structures. By that search's energies in r²SCAN, set against HSE06's band edges, this is its stable charge for Fermi levels from 0.4 to 1.42 eV above the valence-band top, in a gap of 3.14 eV.", "It was relaxed in r²SCAN in supercells of 72 and 256 sites, and from r²SCAN's structure in HSE06 and in PBEsol in 72, each at that method's own lattice constants, in a uniform background charge, with its spin held. Since one k-point can distort a defect in the small supercell, r²SCAN relaxed it there with 3 symmetric ones, and the force that one alone then leaves was taken out of the other two methods' relaxations. Its distances and stretching constants are given for the large supercell in r²SCAN, and for the small one in the other two. ", "In each of those, force constants were calculated for the guest and its first neighbours, and for any far-moved or spin-bearing atoms and their neighbours, by moves of ±0.02 Å, with symmetry used for equivalent atoms. In r²SCAN's small supercell that was done for the nearest 21 atoms, out to about the second neighbours, and every method takes the outer ones' part from there. HSE06 and PBEsol take the change from the small supercell to the large one from r²SCAN. Further out, to about 8 Å, the change in the force constants comes from the defect's strain and the pure crystal's third-order constants.", "Each phonon's rate of scattering is the T-matrix's, which holds to all orders for one defect in an endless crystal (after Mingo and others, 2010). It's averaged over the defect's orientations, multiplied by the concentration, and added to the phonon's other rates. A rate that is given for a frequency is a weighted mean over the phonons within about 12% of it, each scaled to it as the fourth power (or within about 20% and as the square, for the pure crystal's). So near a sharp resonance it can be far from the rate at that very frequency. Mass and bonds interfere, so their separate parts don't add up to the whole. A resonance here is a frequency at which one scattering channel's phase shift rises through an odd multiple of π/2, where that channel scatters as strongly as it can. It may be sharp or very broad, and is counted only if the shift goes on by at least 0.1π before it falls back. The shifts are found with the crystal's spectrum smoothed over about 0.2% of its highest frequency, so a resonance that needs a sharper feature of that spectrum, such as a flat band's edge, isn't counted. In 200 tests on coarser grids of frequencies and wavevectors, 96% gave the same result within 3%. In the others the lowest resonance moved by up to 60%, or was found on only one grid.", "The pure crystal was relaxed in each method, at 0 K and with no thermal expansion. HSE06's was relaxed in r²SCAN with the hybrid's change in the forces and stress added, as found in a supercell of 72 atoms.", "Its harmonic force constants come from moving each atom by ±0.02 Å, in r²SCAN in a supercell of 256 atoms. HSE06's and PBEsol's are those, plus the method's own difference from r²SCAN in 72 atoms. Each supercell has one k-point, away from Γ, and a cutoff of 420 eV. The dipoles' long-range part has VASP's Born charges in PBEsol, and the electronic permittivity in r²SCAN from our DFT code. It's multiplied by 1.02 in HSE06 and 0.92 in PBEsol, as fitted to their distant force constants.", "Its third- and fourth-order constants were fitted to the forces in small, randomly shaken supercells, in r²SCAN and in PBEsol. HSE06 has no fit of its own. It takes r²SCAN's, with the third order multiplied by 1.03, the ratio of the two methods' cubic forces in one shaken supercell.", "The conductivity is the lattice's alone, with three-phonon, four-phonon and natural isotope scattering, and is a mean over directions unless one is named. Relaxation times were summed over a mesh of 3,703 wavevectors, except in the three lowest branches, which our own script summed over 6,000 distinct ones that crowd towards Γ. There the three- and four-phonon rates are interpolated, with the three-phonon ones near Γ calculated on meshes two and four times as fine. For longer waves than were calculated, both are taken to fall as the square of the frequency. What the full solution of the Boltzmann equation adds to the relaxation times' result was taken from a mesh of 1,125 wavevectors, and the tunnelling between branches was added."], "known_error": "This method missed our pass mark against measurements at 300 K. For 11 impurities that give few free carriers, r²SCAN's added thermal resistivity is typically off by a factor of 1.6, either way, where the mark was 1.5. The worst three are off by 2.5 to 3, and the conductivity itself typically by 22%. Of 21 pairs of their samples that differ clearly, 15 are in the right order. A twelfth impurity gave no result. It's much worse for dopants that give free carriers. For five in Si, 3C-SiC and GaN, the measured added resistivity is typically four times r²SCAN's, and can be far more, probably because the carriers' own scattering is left out. So these values aren't those of a crystal with that many free carriers. The change in the force constants is cut off beyond the nearest atoms, in every method alike. Against r²SCAN's own forces for a frozen sound wave, on ten dopants, that put the bonds' part of the scattering off by about 10% in the middle of the acoustic band, and by a typical factor of 1.5 (2.7 at worst) at the lowest frequencies tested, either way. Against published calculations of 12 defects, r²SCAN's added resistivity is within 40% for nine. For three shallow dopants it's about two to four times smaller than theirs, which we haven't explained."}, "results": {"r²SCAN": {"mean_conductivity_at_300_K_without_free_carriers_W_per_m_K": {"pure": 412, "1e17 per cm³": 408, "1e18 per cm³": 380, "1e19 per cm³": 272, "1e20 per cm³": 123, "1e21 per cm³": 40.5}, "defects_per_cm3_that_lower_it_by": {"a tenth": 1.4e+18, "half": 2.6e+19}, "with_1e20_defects_per_cm3": {"fall_at_300_K_percent": 70, "added_thermal_resistivity_at_300_K_m_K_per_kW": 5.7, "conductivity_at_300_K_with_part_of_the_scattering_W_per_m_K": {"the change of mass alone": 163, "the change of the bonds alone": 196}, "other_conductivities_W_per_m_K": {"across c, at 300 K": {"pure": 438, "with_defects": 124}, "along c, at 300 K": {"pure": 360, "with_defects": 121}, "at 200 K": {"pure": 898, "with_defects": 196}, "at 400 K": {"pure": 260, "with_defects": 93.7}, "at 600 K": {"pure": 150, "with_defects": 67.4}, "with boundaries that limit free paths to 20 nm, at 300 K": {"pure": 32.1, "with_defects": 20.0}, "with boundaries that limit free paths to 100 nm, at 300 K": {"pure": 93.8, "with_defects": 35.4}, "with boundaries that limit free paths to 1000 nm, at 300 K": {"pure": 233, "with_defects": 56.5}}, "below_which_half_of_the_heat_is_carried_by_relaxation_times_at_300_K": {"frequency_THz": {"pure": 5.1}, "free_path_nm": {"pure": 700}}, "mean_scattering_rates_of_phonons_at_300_K_per_ns": {"2 THz": {"by_the_defects": 1.1, "by_their_mass_alone": 0.72, "by_their_bonds_alone": 0.3, "in_the_pure_crystal": 1.9}, "3 THz": {"by_the_defects": 9.2, "by_their_mass_alone": 5.0, "by_their_bonds_alone": 1.6, "in_the_pure_crystal": 6.6}, "4 THz": {"by_the_defects": 130, "by_their_mass_alone": 28, "by_their_bonds_alone": 5.6, "in_the_pure_crystal": 6.6}, "6 THz": {"by_the_defects": 190, "by_their_mass_alone": 360, "by_their_bonds_alone": 62, "in_the_pure_crystal": 22}, "8 THz": {"by_the_defects": 210, "by_their_mass_alone": 96, "by_their_bonds_alone": 210, "in_the_pure_crystal": 30}, "12 THz": {"by_the_defects": 230, "by_their_mass_alone": 71, "by_their_bonds_alone": 220, "in_the_pure_crystal": 100}}}, "lowest_resonance": {"frequency_THz": 4.5}, "the_guest's_neighbours": [{"to": "1 C", "distance_Å": 2.3, "stretching_constant_eV_per_Å2": 8.6}, {"to": "2 Si", "distance_Å": 2.34, "stretching_constant_eV_per_Å2": 15.3}, {"to": "1 Si", "distance_Å": 2.35, "stretching_constant_eV_per_Å2": 11.6}, {"to": "1 Si", "distance_Å": 2.67, "stretching_constant_eV_per_Å2": 4.7}], "C's_neighbours_in_the_pure_crystal": [{"to": "4 Si", "distance_Å": 1.89, "stretching_constant_eV_per_Å2": 10.1}], "principal_stiffnesses_against_moving_that_atom_alone_eV_per_Å2": {"Nb": [16.6, 21.3, 35.2], "C in the pure crystal": [25.3, 25.3, 25.5]}}, "HSE06": {"mean_conductivity_at_300_K_without_free_carriers_W_per_m_K": {"pure": 454, "1e17 per cm³": 449, "1e18 per cm³": 414, "1e19 per cm³": 291, "1e20 per cm³": 129, "1e21 per cm³": 42.2}, "defects_per_cm3_that_lower_it_by": {"a tenth": 1.2e+18, "half": 2.3e+19}, "with_1e20_defects_per_cm3": {"fall_at_300_K_percent": 72, "added_thermal_resistivity_at_300_K_m_K_per_kW": 5.5, "conductivity_at_300_K_with_part_of_the_scattering_W_per_m_K": {"the change of mass alone": 172, "the change of the bonds alone": 207}, "other_conductivities_W_per_m_K": {"across c, at 300 K": {"pure": 482, "with_defects": 130}, "along c, at 300 K": {"pure": 396, "with_defects": 128}, "at 200 K": {"pure": 973, "with_defects": 203}, "at 400 K": {"pure": 287, "with_defects": 98.8}, "at 600 K": {"pure": 165, "with_defects": 71.3}, "with boundaries that limit free paths to 20 nm, at 300 K": {"pure": 33.0, "with_defects": 20.4}, "with boundaries that limit free paths to 100 nm, at 300 K": {"pure": 98.2, "with_defects": 36.4}, "with boundaries that limit free paths to 1000 nm, at 300 K": {"pure": 251, "with_defects": 58.2}}, "below_which_half_of_the_heat_is_carried_by_relaxation_times_at_300_K": {"frequency_THz": {"pure": 5.1}, "free_path_nm": {"pure": 820}}, "mean_scattering_rates_of_phonons_at_300_K_per_ns": {"2 THz": {"by_the_defects": 1.1, "by_their_mass_alone": 0.72, "by_their_bonds_alone": 0.3, "in_the_pure_crystal": 1.8}, "3 THz": {"by_the_defects": 8.9, "by_their_mass_alone": 5.1, "by_their_bonds_alone": 1.6, "in_the_pure_crystal": 6.0}, "4 THz": {"by_the_defects": 110, "by_their_mass_alone": 28, "by_their_bonds_alone": 5.6, "in_the_pure_crystal": 5.9}, "6 THz": {"by_the_defects": 190, "by_their_mass_alone": 350, "by_their_bonds_alone": 63, "in_the_pure_crystal": 20}, "8 THz": {"by_the_defects": 210, "by_their_mass_alone": 95, "by_their_bonds_alone": 210, "in_the_pure_crystal": 30}, "12 THz": {"by_the_defects": 230, "by_their_mass_alone": 70, "by_their_bonds_alone": 220, "in_the_pure_crystal": 91}}}, "lowest_resonance": {"frequency_THz": 4.5}, "the_guest's_neighbours": [{"to": "1 C", "distance_Å": 2.29, "stretching_constant_eV_per_Å2": 9.0}, {"to": "2 Si", "distance_Å": 2.33, "stretching_constant_eV_per_Å2": 16.0}, {"to": "1 Si", "distance_Å": 2.34, "stretching_constant_eV_per_Å2": 11.7}, {"to": "1 Si", "distance_Å": 2.66, "stretching_constant_eV_per_Å2": 5.2}], "C's_neighbours_in_the_pure_crystal": [{"to": "4 Si", "distance_Å": 1.88, "stretching_constant_eV_per_Å2": 10.6}], "principal_stiffnesses_against_moving_that_atom_alone_eV_per_Å2": {"Nb": [16.9, 21.6, 36.1], "C in the pure crystal": [26.1, 26.1, 26.2]}}, "PBEsol": {"mean_conductivity_at_300_K_without_free_carriers_W_per_m_K": {"pure": 415, "1e17 per cm³": 410, "1e18 per cm³": 376, "1e19 per cm³": 262, "1e20 per cm³": 116, "1e21 per cm³": 38.2}, "defects_per_cm3_that_lower_it_by": {"a tenth": 1.1e+18, "half": 2.2e+19}, "with_1e20_defects_per_cm3": {"fall_at_300_K_percent": 72, "added_thermal_resistivity_at_300_K_m_K_per_kW": 6.2, "conductivity_at_300_K_with_part_of_the_scattering_W_per_m_K": {"the change of mass alone": 158, "the change of the bonds alone": 182}, "other_conductivities_W_per_m_K": {"across c, at 300 K": {"pure": 440, "with_defects": 117}, "along c, at 300 K": {"pure": 363, "with_defects": 115}, "at 200 K": {"pure": 888, "with_defects": 181}, "at 400 K": {"pure": 262, "with_defects": 88.9}, "at 600 K": {"pure": 151, "with_defects": 64.2}, "with boundaries that limit free paths to 20 nm, at 300 K": {"pure": 31.6, "with_defects": 19.5}, "with boundaries that limit free paths to 100 nm, at 300 K": {"pure": 92.0, "with_defects": 34.2}, "with boundaries that limit free paths to 1000 nm, at 300 K": {"pure": 230, "with_defects": 53.8}}, "below_which_half_of_the_heat_is_carried_by_relaxation_times_at_300_K": {"frequency_THz": {"pure": 4.9}, "free_path_nm": {"pure": 850}}, "mean_scattering_rates_of_phonons_at_300_K_per_ns": {"2 THz": {"by_the_defects": 1.4, "by_their_mass_alone": 0.85, "by_their_bonds_alone": 0.41, "in_the_pure_crystal": 2.2}, "3 THz": {"by_the_defects": 13, "by_their_mass_alone": 6.2, "by_their_bonds_alone": 2.2, "in_the_pure_crystal": 6.0}, "4 THz": {"by_the_defects": 280, "by_their_mass_alone": 38, "by_their_bonds_alone": 8.1, "in_the_pure_crystal": 5.8}, "6 THz": {"by_the_defects": 180, "by_their_mass_alone": 310, "by_their_bonds_alone": 130, "in_the_pure_crystal": 23}, "8 THz": {"by_the_defects": 210, "by_their_mass_alone": 78, "by_their_bonds_alone": 200, "in_the_pure_crystal": 35}, "12 THz": {"by_the_defects": 230, "by_their_mass_alone": 72, "by_their_bonds_alone": 220, "in_the_pure_crystal": 100}}}, "lowest_resonance": {"frequency_THz": 4.2}, "the_guest's_neighbours": [{"to": "1 C", "distance_Å": 2.28, "stretching_constant_eV_per_Å2": 8.6}, {"to": "2 Si", "distance_Å": 2.34, "stretching_constant_eV_per_Å2": 14.9}, {"to": "1 Si", "distance_Å": 2.34, "stretching_constant_eV_per_Å2": 12.0}, {"to": "1 Si", "distance_Å": 2.67, "stretching_constant_eV_per_Å2": 4.6}], "C's_neighbours_in_the_pure_crystal": [{"to": "4 Si", "distance_Å": 1.89, "stretching_constant_eV_per_Å2": 10.2}], "principal_stiffnesses_against_moving_that_atom_alone_eV_per_Å2": {"Nb": [15.4, 20.0, 34.1], "C in the pure crystal": [24.3, 24.3, 24.3]}}}, "agreement": "At 300 K, 1e20 of these defects per cm³ lower the mean conductivity by 70% in r²SCAN, 72% in HSE06 and 72% in PBEsol. So the methods agree closely on the added resistivity, whose largest value is 1.12 times the smallest. Beside that of the C that it replaces, the guest's mean stiffness is 4% lower in r²SCAN, 5% lower in HSE06 and 5% lower in PBEsol. In every method the changes of mass and of the bonds scatter about equally. The lowest resonance is at 4.5 THz in r²SCAN, 4.5 THz in HSE06 and 4.2 THz in PBEsol.", "structure": {"host": {"cell_in_Å": {"r²SCAN": {"a": 3.076, "c": 10.071}, "HSE06": {"a": 3.069, "c": 10.048}, "PBEsol": {"a": 3.079, "c": 10.08}}, "sites_in_r²SCAN": [["Si", "2a", 0.0, 0.0, 0.0], ["Si", "2b", 0.3333, 0.6667, 0.25], ["C", "2a", 0.0, 0.0, 0.1874], ["C", "2b", 0.3333, 0.6667, 0.4381]], "starting_structure": "a calculated one from the Alexandria database"}, "the_guest's_place_in_r²SCAN_as_fractions_of_the_cell": [0.237, 0.118, 0.115], "nearby_atoms_in_r²SCAN_in_Å_from_the_guest_with_x_along_a_and_y_in_the_plane_of_a_and_b": [["Nb", 0.0, 0.0, 0.0], ["C", 1.08, 0.62, -1.94], ["Si", -0.67, 1.6, 1.56], ["Si", 1.05, -1.39, 1.57], ["Si", -0.55, -0.32, -2.26], ["C", 2.44, -0.32, 0.69], ["C", 0.94, 2.28, 0.69], ["Si", -2.0, -1.15, 1.33], ["C", -2.09, 0.6, -1.81], ["C", -0.53, -2.11, -1.81], ["Si", 2.57, -0.33, -1.21], ["Si", 1.0, 2.39, -1.21], ["Si", 2.51, 1.45, 1.38], ["C", -2.14, 2.4, 0.74], ["C", 1.01, -3.06, 0.74], ["Si", -2.08, 2.38, -1.15], ["Si", 1.02, -2.99, -1.15]]}, "notes": {"on all the methods": ["These values are for this defect alone, spread at random, with no clusters or precipitates. The higher concentrations may be far more than the crystal can dissolve.", "A charged defect comes with free carriers or with other defects that balance its charge, and their own scattering is left out, as is any heat that carriers conduct. For a shallow dopant, the free carriers can scatter more than the dopant does.", "The charge's pull on the ions is included only within the supercell. In 16 tests in r²SCAN, carrying it on to 11 Å by Coulomb's law typically raised the added resistivity by about 10% (from −4 to +21%), so it's probably a little low here, unless other charges screen that pull. The rates at the lowest frequencies typically rose by half, and at most nearly threefold, while some others fell. In 56 more tests it moved the lowest resonance by over 10% in about a tenth, and at most by a factor of two.", "Scattering by the defect's spin, or by its hopping between equivalent distortions, is left out.", "In r²SCAN the guest has moved 1.0 Å off the site of the C that it replaces, so it isn't a plain substitution.", "Spin–orbit coupling is left out.", "In r²SCAN, the added resistivity at 1e20 per cm³ changes by 4.2% without the finest mesh of wavevectors, by relaxation times, and by 3.3% if the second neighbours' own force constants come from the strain alone.", "In the small supercell, one k-point leaves a force of up to 0.41 eV/Å in r²SCAN on the structure that was relaxed with several. So the defect feels its periodic images strongly there, and the other methods' differences from r²SCAN are less sure.", "The pure crystal's own force constants and scattering rates were calculated once beforehand, in 392 core-hours, which the runs below leave out.", "VASP prints its BRMIX warning once in a charged cell's first, rough run, since that starts from neutral atoms' density. That one is harmless."]}, "run_times": ["r²SCAN relaxation in VASP, 3 runs (72 to 256 atoms): 607 to 4,026 s each on 32 vCPUs (AMD EPYC, Intel Xeon).", "r²SCAN relaxation in VASP (72 atoms): 107 s on 16 vCPUs (Intel Xeon).", "r²SCAN force constants in VASP, 3 runs (72 atoms): 1,232 to 1,855 s each on 16 vCPUs (AMD EPYC, Intel Xeon).", "the change in the force constants, and the supercell's stability, 8 runs: 1 to 3 s each on 4 vCPUs (AMD EPYC, Intel Xeon).", "r²SCAN force constants in VASP, 7 runs (256 atoms): 2,455 to 6,479 s each on 32 vCPUs (AMD EPYC, Intel Xeon).", "the T-matrix, and the Boltzmann equation in phono3py, 3 runs: 267 to 409 s each on 16 vCPUs (AMD EPYC, Intel Xeon).", "the scattering's phase shifts, for any resonances, 3 runs: 75 to 113 s each on 16 vCPUs (AMD EPYC, Intel Xeon).", "HSE06 relaxation in VASP (72 atoms): 664 s on 16 vCPUs (AMD EPYC).", "HSE06 single point, with the orbitals' phases, in VASP (72 atoms): 221 s on 16 vCPUs (AMD EPYC).", "HSE06 force constants in VASP, 4 runs (72 atoms): 878 to 2,348 s each on 16 vCPUs (Intel Xeon).", "PBEsol relaxation in VASP (72 atoms): 239 s on 16 vCPUs (Intel Xeon).", "PBEsol force constants in VASP (72 atoms): 1,109 s on 16 vCPUs (AMD EPYC)."]}